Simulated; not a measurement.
{"series": "Sharp joins of Al and TiN", "what_changes": "their faces or their orientation, and with those the strains of the match", "about": "These values are gathered from the members' own records, and the series may have further members that aren't given here. A pair of members is compared in the methods that have both. The methods disagree on it if two put it in opposite orders, each by more than any stated margin, and it's otherwise too close to tell if one is within that margin. Signs are counted likewise. A percentage is null where the mean size is within the margin. Agreement between methods doesn't show that they're right.", "quantities": [{"quantity": "the specific resistance at 300 K, in fΩ m²", "methods_and_checks": ["Landauer transmission at zero bias between perfect leads, by plane-wave DFT, with every method on one structure. The value is 1/G − (1/G₁ + 1/G₂)/2, where G₁ and G₂ are the ballistic conductances of the two leads alone. This method missed its lab check. On sharp joins of 27 pairs of elemental metals, the main method differed from the resistances measured in cold, mostly sputtered multilayers by a factor of 1.8 on average, with 16 too high, and several off by over threefold. A magnet counted by a quarter of the sum of its two spins' resistances. Without the 4 pairs that mix most in those samples the mean factor was 1.6. Where two pairs' measurements differ by over 75%, it ordered them rightly 83% of the time. Through a layer of h-BN it was many orders of magnitude under the one measurement, whose transferred sheet may not have been in clean contact. We found no usable measurement for a conducting liner, a residue or a compound's join."], "members": [{"member": "N-terminated TiN(111) | Al(111)", "note": "4:4 cells of TiN:Al, with their closest rows of metal atoms 0° apart and strains of up to 3.0%. Other forms, in r²SCAN: 1.88 (0.04 J/m² higher).", "r²SCAN": 1.9, "PBEsol": 1.73, "LAK": 1.99}, {"member": "Ti-terminated TiN(111) | Al(111)", "note": "4:4 cells of TiN:Al, with their closest rows of metal atoms 0° apart and strains of up to 3.0%. Other forms, in r²SCAN: 2.4 (0.05 J/m² higher).", "r²SCAN": 2.51, "PBEsol": 2.78, "LAK": 2.35}, {"member": "TiN(001) | Al(111)", "note": "10:12 cells of TiN:Al, with their closest rows of metal atoms 0° apart and strains of up to 3.0%. Other forms, in r²SCAN: 1.08 (0.00 J/m² higher).", "r²SCAN": 1.08, "PBEsol": 1.06, "LAK": 1.08}], "agreement": {"margin": 0.02, "all methods": {"on_each_member's_sign": {"agree": 3, "disagree": 0}, "on_each_pair's_order": {"agree": 3, "disagree": 0}}, "PBEsol against r²SCAN": {"on_each_member's_sign": {"agree": 3, "disagree": 0}, "on_each_pair's_order": {"agree": 3, "disagree": 0}, "mean_difference": 0.0267, "mean_absolute_difference_as_percent_of_the_mean_size": 8.4, "mean_absolute_difference_in_changes_between_members_as_percent_of_their_mean_size": 30.8}, "LAK against r²SCAN": {"on_each_member's_sign": {"agree": 3, "disagree": 0}, "on_each_pair's_order": {"agree": 3, "disagree": 0}, "mean_difference": -0.0233, "mean_absolute_difference_as_percent_of_the_mean_size": 4.6, "mean_absolute_difference_in_changes_between_members_as_percent_of_their_mean_size": 17.5}}}, {"quantity": "the work of adhesion (the least, where several interfaces were parted), in J/m²", "methods_and_checks": ["Plane-wave DFT, at 0 K, with the other methods as single points. Works of adhesion missed our lab check, on 12 similar pairs, nearly all with Cu. Clean cells at 0 K differed from the measurements, most of which were made hot, by 99% of their size on average (10 too high)."], "members": [{"member": "N-terminated TiN(111) | Al(111)", "note": "4:4 cells of TiN:Al, with their closest rows of metal atoms 0° apart and strains of up to 3.0%.", "r²SCAN": 4.69, "PBEsol": 5.14, "RPBE": 3.71}, {"member": "Ti-terminated TiN(111) | Al(111)", "note": "4:4 cells of TiN:Al, with their closest rows of metal atoms 0° apart and strains of up to 3.0%.", "r²SCAN": 4.17, "PBEsol": 4.29, "RPBE": 3.65}, {"member": "TiN(001) | Al(111)", "note": "10:12 cells of TiN:Al, with their closest rows of metal atoms 0° apart and strains of up to 3.0%.", "r²SCAN": 0.96, "PBEsol": 1.21, "RPBE": 0.59}], "agreement": {"margin": 0.05, "all methods": {"on_each_member's_sign": {"agree": 3, "disagree": 0}, "on_each_pair's_order": {"agree": 3, "disagree": 0}}, "PBEsol against r²SCAN": {"on_each_member's_sign": {"agree": 3, "disagree": 0}, "on_each_pair's_order": {"agree": 3, "disagree": 0}, "mean_difference": 0.273, "mean_absolute_difference_as_percent_of_the_mean_size": 8.4, "mean_absolute_difference_in_changes_between_members_as_percent_of_their_mean_size": 8.8}, "RPBE against r²SCAN": {"on_each_member's_sign": {"agree": 3, "disagree": 0}, "on_each_pair's_order": {"agree": 3, "disagree": 0}, "mean_difference": -0.623, "mean_absolute_difference_as_percent_of_the_mean_size": 19.0, "mean_absolute_difference_in_changes_between_members_as_percent_of_their_mean_size": 16.4}}}]}